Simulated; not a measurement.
{"formula": "BeGeAs2", "space_group": "I-42d", "property": "self-trapping of a carrier as a small polaron", "of": {"carrier": "hole"}, "method": {"name": "r²SCAN supercell at one k-point, searched from several distortions in PBEsol, with the carrier's self-interaction avoided by taking its energy from an orbital of the distorted, neutral cell and its forces from a run with a twentieth of it", "program": "VASP 6.6.1, with our DFT code for the permittivities", "known_error": "In 34 cases in oxides and halides, of which only three were free holes, it agreed with measurement on whether a carrier traps itself."}, "notes": ["A starting distortion around a single atom was calculated for As, and for no other element."], "structure": {"cell": {"a": 5.4, "c": 10.849}, "sites": [["Be", "4a", 0, 0, 0], ["Ge", "4b", 0, 0, 0.5], ["As", "8d", 0.2217, 0.25, 0.125]], "relaxed_in": "r²SCAN", "starting_structure": "a calculated one from the Materials Project"}, "values": {"trapping_energy_eV": 0.0}, "ground_state": {"method": "r²SCAN", "program": "our DFT code", "energy_above_hull_meV_per_atom": 0, "magnetic_order": "none"}, "notes_on_the_results": {"notes": ["The supercell has 48 atoms, and its images lie 10.1 Å apart. In that cell, at one mean-value k-point, away from Γ, VASP relaxed one starting distortion with PBEsol, in which it never bound the hole, and then that one with r²SCAN. In r²SCAN, at that k-point, the undistorted cell's highest filled orbital is 70% on As, 16% on Be and 14% on Ge, counting only what lies within spheres about the atoms.", "No self-trapped hole was found. From the likeliest starting structure it spread too far to count as localised in both functionals, even when the forces that it exerts on the atoms were artificially increased. So the trapping energy is given as 0. A large polaron, wider than the cell, isn't ruled out.", "The remaining notes are on the crystal's structure and ground state.", "At its size, the gap in r²SCAN is typically 20 to 40% too narrow, by our tests, and can be under half the real one."]}, "run_times": {"this_property": ["Our DFT code, r²SCAN single point (8 atoms, 75 k-points): 8 s on 4 vCPUs (AMD EPYC).", "Our DFT code, r²SCAN DFPT Γ-point phonons, permittivity and Born charges with their ground state (8 atoms, 147 k-points, 8×8×8 k-mesh for the density and further k-points of its own for the field's response): 3.5 min on 4 vCPUs (Intel Xeon 6975P-C)."]}}